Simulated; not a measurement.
{"formula": "Zn4TeSe3", "space_group": "R3m", "property": "Pockels effect", "method": {"name": "r²SCAN perturbation theory for χ⁽²⁾, the Raman tensors and the Born charges, and r²SCAN+rVV10 finite displacements for the vibrations at Γ, in a clamped cell at 0 K and at low optical frequency", "program": "The DFT code, with our own scripts for combining those by Veithen, Gonze and Ghosez's formula", "known_error": "In our tests on three crystals whose gaps in r²SCAN are under 1.5 eV, CdSe's r was 0.9 times the measured one, GaAs's 1.4 times, and CuCl's had the wrong sign."}, "notes": ["r is in Voigt's notation, with x along a and z along c. Symmetry gives the entries that aren't listed, and all change sign in the inverted crystal.", "Each largest value is over all polarisations of the light and directions of the field. The field's sense, which isn't given, is the one that makes r positive, and its parts' signs follow that.", "A field E changes the refractive index n by −n³rE/2.", "The values leave out spin–orbit coupling.", "The remaining notes are on the crystal's structure and ground state.", "Without spin–orbit coupling, a narrow gap in r²SCAN+rVV10 of a compound of Sb, Te, Hg or Tl can be too wide as well as too narrow.", "With spin–orbit coupling a gap in r²SCAN+rVV10 is usually too narrow, so it needn't be nearer the real one than the gap without."], "caution": "Some of these results are doubtful; see the notes after them.", "structure": {"cell": {"a": 4.069, "c": 39.845}, "sites": [["Zn", "3a", 0, 0, 0], ["Zn", "3a", 0, 0, 0.2418], ["Zn", "3a", 0, 0, 0.4942], ["Zn", "3a", 0, 0, 0.7469], ["Te", "3a", 0, 0, 0.3076], ["Se", "3a", 0, 0, 0.061], ["Se", "3a", 0, 0, 0.5556], ["Se", "3a", 0, 0, 0.8083]], "relaxed_in": "r²SCAN+rVV10", "starting_structure": "a calculated one from the Alexandria database"}, "values": {"largest_r_pm_per_V": 3.06, "largest_n3r_pm_per_V": 54.5, "largest_n3r_over_the_permittivity_along_the_field_pm_per_V": 5.65, "of_the_largest_r": {"light_polarised": "along c", "field": "along c", "electrons_part_pm_per_V": 3.07, "ions_part_pm_per_V": 0.0, "clamped_permittivity_along_the_field": 9.64, "vibrations_that_give_most": [{"frequency_cm-1": 192, "part_pm_per_V": -0.12, "kinetic_energy": "62% on Zn and 29% on Te"}, {"frequency_cm-1": 212, "part_pm_per_V": 0.11, "kinetic_energy": "54% on Zn and 45% on Se"}]}, "r_pm_per_V": {"r33": -3.06, "r22": -2.1, "r13": 1.38, "r51": 1.36}, "electrons_parts_pm_per_V": {"r33": -3.07, "r22": -1.96, "r13": 1.27, "r51": 1.27}, "ions_parts_pm_per_V": {"r33": 0.0, "r22": -0.15, "r13": 0.11, "r51": 0.09}, "refractive_indices_for_light_polarised": {"across c": 2.616, "along c": 2.61}}, "ground_state": {"method": "r²SCAN+rVV10", "program": "dft", "energy_above_hull_meV_per_atom": 23, "magnetic_order": "none"}, "notes_on_the_results": {"notes": ["The electrons' response keeps r²SCAN's own gap, which is about 1.0 eV on its k-mesh, though a mesh can miss the band edges. The cell is clamped, as above its acoustic resonances, so the part that a piezoelectric strain adds is left out.", "The product n³r is largest for about the same light and field as r.", "The ratio of n³r to the clamped permittivity along the field is largest for about the same light and field as r.", "The k-points, the basis and the real-space grids leave an error of up to about 11% of the largest entry of χ⁽²⁾ or of the Raman tensors. That is the program's own bound, whose part from the k-points was 2 to 25 times the true error in our tests."]}, "run_times": {"this_property": ["r²SCAN DFPT Raman tensors and χ⁽²⁾ with their ground state, 2 runs (8 atoms): 28 min (128 k-points, 400-point k-mesh for the field's response in a reduced basis) and 2.9 h (64 k-points, 864-point k-mesh for the field's response in a reduced basis) on 16 vCPUs.", "r²SCAN+rVV10 finite-difference Γ-point phonons with their ground state (8 atoms, 128 k-points): 3.1 min on 16 vCPUs (AMD EPYC).", "r²SCAN DFPT permittivity and Born charges with their ground state (8 atoms, 128 k-points, 400-point k-mesh for the field's response in a reduced basis): 4.9 min on 16 vCPUs (AMD EPYC).", "Together these used 56 vCPU-hours."]}}